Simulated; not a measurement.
{"fragment": "HCl", "formula": "HCl", "face": "Ru(0001)", "about": "Part of a network of reactions for the thermal atomic layer deposition of Ru on itself. The slab was cut from the crystal at rev-vdW-DF2's lattice (a = 2.711, c = 4.276 Å), and is 6.4 Å thick, with its lowest 50% of atoms held. In rev-vdW-DF2's tests of this slab with Cl, CO and an adatom, a finer k-mesh than the energies' moved an energy of adsorption by up to 0.01 eV (0.5%), a wider cell (where the site was the same) by 0.01 eV (0.6%), and more held layers by 0.07 eV (3.3%), where the percentages are of those energies' mean size.", "method": "Plane-wave PAW DFT. rev-vdW-DF2 made the structures and vibrations, from starts that learned potentials proposed, and r²SCAN+rVV10, optB88-vdW and RPBE are single points on those structures. optB88-vdW is close kin to rev-vdW-DF2, so their agreement shows little, and RPBE has no dispersion, so it binds large fragments too weakly. A star marks what is adsorbed. Each fragment is alone in its cell on a clean face, where a film that grows is crowded and rough. Energies are electronic, with no zero-point energy unless they say so. The slab is Ru64, with its lowest 32 atoms held, in a cell of 1.02 nm² by 25 Å, with a dipole correction. Its k-mesh is 2×2 shifted for structures and 3×3 shifted for energies, which are extrapolated from a Gaussian smearing of 0.2 eV. Each energy had a search for lower electronic states. rev-vdW-DF2's also tested for a magnet, and the other methods have spin only where it found one. Free molecules and solids were relaxed in rev-vdW-DF2 too, in cells and meshes of their own, and each method has one cutoff for them and the slab. Atoms count as bonded within 1.22 times the sum of their covalent radii plus 0.1 Å, and hollows of different stacking aren't told apart. Wavenumbers are with the slab held still, so by the reduced mass the stretch of a bond to one of its atoms is too low, by up to about half where that atom is much the lighter.", "search": "The learned potential PET-MAD relaxed 32 starts, which were made by docking it at random sites. It then tried 16 changes to the lowest. Another learned potential relaxed 48 more starts. DFT relaxed 5 of the proposed structures.", "known_errors": ["Against 9 binding energies of H, O and small molecules on Ru, Rh and Ir, derived from measurements, the mean absolute error was 0.33 eV (29% of the mean size) in rev-vdW-DF2, 0.49 (43%) in r²SCAN+rVV10, 0.33 (29%) in optB88-vdW and 0.29 (25%) in RPBE. In rev-vdW-DF2, all of them were too strong. RPBE's error is mostly that of NH₃ and two alkanes, which it binds too weakly or not at all. In rev-vdW-DF2, 7 differences between them of over 0.2 eV (0.61 on average) were 25% off, and 100% had the right sign. So rev-vdW-DF2 missed our pass mark (0.2 eV and 25%, with differences under 50% off and 85% right in sign). Trends between faces are barely tested. No measured case had a halogen, a precursor or a large ligand, or was on Mo or a compound.", "A random 75 early fragments were searched again, about three times as hard and from another seed. In rev-vdW-DF2 that found a state over 0.1 eV lower (3% of a mean formation energy) in 6 of them, by at most 0.8 eV. The larger ones among them had had about 50 to 65 starts on PET-MAD, where later ones have 112."], "first_starts_that_became_something_else_on_PET-MAD": {"Cl* + H*": 23}, "adsorption_energy_eV": {"reaction": "HCl(g) → HCl*", "rev-vdW-DF2": -0.36, "r²SCAN+rVV10": -0.47, "optB88-vdW": -0.37, "RPBE": 0.12, "range": "0.59 eV, 179% of their mean size (0.11 eV without RPBE)", "signs": "differ, but only by RPBE's"}, "desorption": {"about": "Whole, by detailed balance with an ideal gas, assuming that every collision sticks with no barrier, on 15 sites a nm². It may react sooner. The adsorbate's atoms vibrate harmonically on a rigid slab, with imaginary modes and those under 50 cm⁻¹ raised to that, which understates the entropy of what is loosely bound.", "°C": [200, 300, 400], "rev-vdW-DF2_zero_point_change_on_adsorbing_eV": 0.03, "free_energy_of_adsorption_at_10_Pa_eV": {"rev-vdW-DF2": [0.6, 0.8, 0.99], "r²SCAN+rVV10": [0.49, 0.69, 0.88], "optB88-vdW": [0.6, 0.79, 0.98]}, "log10_rate_constant_per_s": {"rev-vdW-DF2": [10.6, 11.1, 11.4], "r²SCAN+rVV10": [9.4, 10.1, 10.6], "optB88-vdW": [10.5, 11.1, 11.4], "range": [1.2, 1.0, 0.8]}, "unbound_at_this_structure_or_too_weakly_bound_for_a_rate_in": ["RPBE"]}, "in_rev-vdW-DF2": {"bonded": "Cl to 1 Ru", "bonds_to_the_slab_Å": {"Cl1–Ru(s)": [2.58]}, "own_bonds_Å": {"Cl1–H2": 1.31}, "bader_charge_e": 0.03, "bader_charges_e": {"Cl1": -0.26, "H2": 0.29}, "work_function_eV": {"clean": 5.3, "with_it": 4.85}, "d_band_centre_of_the_bonded_atoms_when_clean_eV": -1.46, "largest_move_of_a_slab_atom_Å": 0.04, "wavenumbers_cm-1": "44 53 114 129 318 2611", "poses_and_their_eV_above_it_on_the_structures_mesh": [["Cl to 1 Ru", 0.0], ["no bond to the slab", 0.13]], "structure_Å": "Cl1 0.00 0.00 2.62; H2 0.00 -1.31 2.72; Ru(s) -0.01 0.06 0.04"}, "doubts": ["Some of these results are doubtful; see the notes after them."], "notes_on_the_results": {"doubts": ["In DFT 2 of its 5 starts didn't stay whole, and the lowest of those became Cl* + H*, so this minimum may be a high and short-lived one, whose energy is no guide to how strongly the face binds it."]}, "run_times": ["a search for a fragment's poses with the learned potential PET-MAD (66 atoms): 140 s on 16 vCPUs (AMD EPYC).", "relaxations with a learned potential, and not DFT (66 atoms): 6 s on one shared H100.", "rev-vdW-DF2 relaxation of a slab, 6 runs (64 to 66 atoms): 29 to 303 s each on 16 vCPUs (AMD EPYC).", "rev-vdW-DF2 single point on a slab, with a search for lower electronic states, 3 runs (64 to 66 atoms): 18 to 430 s each on 16 vCPUs (AMD EPYC).", "r²SCAN+rVV10 single point on a slab, with a search for lower electronic states, 2 runs (64 to 66 atoms): 115 to 200 s each on 16 vCPUs (AMD EPYC).", "optB88-vdW single point on a slab, with a search for lower electronic states, 2 runs (64 to 66 atoms): 35 to 67 s each on 16 vCPUs (AMD EPYC).", "RPBE single point on a slab, with a search for lower electronic states, 2 runs (64 to 66 atoms): 31 to 54 s each on 16 vCPUs (AMD EPYC).", "rev-vdW-DF2 force constants of an adsorbate by finite differences in the DFT code (66 atoms): 252 s on 16 vCPUs (AMD EPYC)."]}